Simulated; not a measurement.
{"fragment": "Si3H8", "formula": "Si3H8", "covered_by": "PF3*, 3 in the cell, or 2.9 a nm²", "face": "δ-Ni₂Si(100)", "about": "Part of a network of reactions for the thermal atomic layer deposition of Ni2Si on itself. The slab was cut from the crystal at rev-vdW-DF2's lattice (a = 5.016, b = 3.715, c = 7.040 Å), and is 6.9 Å thick, with its lowest 44% of atoms held and Ni outermost. In rev-vdW-DF2 it had the lowest surface energy, by only 1 to 3%, of 57 endings of 9 low-index faces that aren't polar, each in its smallest cell, at chemical potentials midway between those of the film's equilibria with its two neighbouring solids. In rev-vdW-DF2's tests of this slab with Cl, CO and an adatom, a finer k-mesh than the energies' moved an energy of adsorption by up to 0.007 eV (0.5%), a wider cell (where the site was the same) by 0.009 eV (0.7%), and more held layers by 0.07 eV (5.0%), where the percentages are of those energies' mean size. The film is taken to be this form of the crystal, though it may grow in another, or be amorphous.", "method": "Plane-wave PAW DFT in our DFT code. rev-vdW-DF2 made the structures and vibrations, from starts that learned potentials proposed, and r²SCAN+rVV10, optB88-vdW and RPBE are single points on those structures. optB88-vdW is close kin to rev-vdW-DF2, so their agreement shows little. RPBE has no dispersion, so it binds large fragments too weakly, to the slab and to each other. A star marks what is adsorbed. Energies are electronic, with no zero-point energy unless they say so. PET-MAD ran with D3 dispersion. The slab is Ni48Si24, with its lowest 32 atoms held, in a cell of 1.05 nm² by 25 Å, with a dipole correction. Its k-mesh is 2×2 shifted for structures and 3×3 for energies, which are extrapolated from a Gaussian smearing of 0.2 eV. Each energy had a search for lower electronic states. rev-vdW-DF2's also tested for a magnet, and the other methods have spin only where it found one. In a bond or a structure the slab's atoms are marked (s) and the layer's (l), and z is from the slab's highest atom under the layer alone. Atoms count as bonded within 1.22 times the sum of their covalent radii plus 0.1 Å, and hollows of different stacking aren't told apart. Wavenumbers are with the slab held still, so by the reduced mass the stretch of a bond to one of its atoms is too low, by up to about half where that atom is much the lighter. The layer is held still too, so the stretch of a heavy atom's bond to one of its light atoms can be several times too low. The layer's copies are spectators, and whatever the equation names is added to them. Every structure has that same count, which stay whole on the slab but are arranged anew, and its energy is taken against the layer alone, as its own search arranged it, which needn't be the lowest way. What is added can squeeze the spectators into the rest of a small cell, which can cost more than on a wide face at this coverage. Only a metal atom that is added, bare or in a complex, may bond to spectators, and not if one of its ligands is their like. Any other bond to one counts as another species, and so as another step. Whether such a layer would form, or last at a process's temperature, isn't tested here.", "the_layer_alone_in_rev-vdW-DF2": {"copies_by_their_bonds": {"P to 1 Ni": 3}}, "known_errors": ["Against 9 binding energies of H, O and small molecules on Ru, Rh and Ir, derived from measurements, the mean absolute error was 0.33 eV (29% of the mean size) in rev-vdW-DF2, 0.49 (43%) in r²SCAN+rVV10, 0.33 (29%) in optB88-vdW and 0.29 (25%) in RPBE. In rev-vdW-DF2, all of them were too strong. RPBE's error is mostly that of NH₃ and two alkanes, which it binds too weakly or not at all. In rev-vdW-DF2, 7 differences between them of over 0.2 eV (0.61 on average) were 25% off, and 100% had the right sign. So rev-vdW-DF2 missed our pass mark (0.2 eV and 25%, with differences under 50% off and 85% right in sign). Trends between faces are barely tested. No measured case had a halogen, a precursor or a large ligand, or was on Mo or a compound.", "That check is of clean faces. Among spectators only two values were checked, water's binding among O on Ru and CO's barrier to burning among O on Rh (with 0.44 of a layer, against the measured 0.5), and the mean absolute error was 0.18 eV (20% of the mean size) in rev-vdW-DF2, 0.33 (37%) in r²SCAN+rVV10, 0.18 (21%) in optB88-vdW and 0.27 (30%) in RPBE. These are too few for a pass.", "A lower arrangement may exist. A fragment that is no step's reactant has seldom had such a start.", "Of 161 random states and tops on covered faces, a search twice as long from another seed found one lower by over 0.1 eV for 29 (18%), by 1.12 eV at most, and only a higher one for 25. It found one for 1 of the 2 that had none.", "In 14 random cases with no spin in the narrower cells, VASP's r²SCAN+rVV10 gave the saddles' heights over their two ends within 0.008 eV of this program's on average (1.0% of their mean size), and 0.04 eV at worst."], "search": "The learned potential PET-MAD relaxed 56 starts, and then 32 changes to the lowest. The starts brought the free molecule down onto the layer or into a hole in it, or took its poses from the clean face, so a lower form may lie behind a barrier. Some were set aside, as it broke up (11 starts). Another learned potential relaxed the lowest again. DFT relaxed 5 of the proposed structures.", "reaction": "Si3H8(g) → Si3H8*", "its_energy_eV": {"covered": {"rev-vdW-DF2": -3.05, "r²SCAN+rVV10": -3.42, "optB88-vdW": -2.9, "RPBE": -1.2, "range": "2.22 eV, 84% of their mean size (0.52 eV without RPBE)", "signs": "agree"}, "clean": {"rev-vdW-DF2": -3.5, "r²SCAN+rVV10": -3.94, "optB88-vdW": -3.22, "RPBE": -2.22}}, "rise_from_the_clean_face_eV": {"rev-vdW-DF2": 0.45, "r²SCAN+rVV10": 0.52, "optB88-vdW": 0.32, "RPBE": 1.02, "range": "0.70 eV, 121% of their mean size (0.20 eV without RPBE)", "signs": "agree"}, "entrance": "PET-MAD pressed the molecule through the layer onto the slab and lifted it off in several ways, and DFT relaxed only the highest point of the lowest one or two, with the height of its centre held and springs that keep its bonds from stretching far, which can raise it. A point whose layer then moved by over 0.8 Å is passed over, so the easiest way in may be lower. It lay 4.0 Å from the slab, and at -0.31 eV against the free molecule in rev-vdW-DF2. So no clear barrier over the gas was seen, but the potential may hide one further in. The layer moved by up to 0.5 Å in that relaxation, so a point further in may lie higher.", "in_rev-vdW-DF2": {"bonded": "Si to 1 Ni and 1 Si; Si to 2 Ni and 1 Si; H to 1 Ni (×3); Si to 2 Ni", "bonded_on_the_clean_face": "Si to 1 Ni and 1 Si; Si to 2 Ni (×2); H to 1 Ni (×3)", "bonds_to_the_slab_Å": {"Si1–Ni(s)": [2.31], "Si1–Si(s)": [2.88], "Si5–Ni(s)": [2.29, 2.33], "Si5–Si(s)": [2.93], "H6–Ni(s)": [1.59], "Si8–Ni(s)": [2.3, 2.37], "H10–Ni(s)": [1.56], "H11–Ni(s)": [1.56]}, "own_bonds_Å": {"Si1–H2": 1.52, "Si1–H3": 1.5, "Si1–H4": 1.49, "Si1–Si5": 2.85, "Si5–H6": 1.71, "Si5–H7": 1.5, "Si5–Si8": 2.35, "Si8–H9": 1.49, "Si8–H10": 1.74, "Si8–H11": 1.73}, "bader_charge_e": 0.31, "bader_charges_e": {"Si1": 1.98, "Si5": 1.22, "Si8": 1.47}, "work_function_eV": {"the_layer_alone": 5.45, "with_it": 5.3}, "wavenumbers_cm-1": "95 115 160 182 216 235 259 271 294 368 421 429 443 454 511 598 604 659 685 861 901 914 1008 1035 1080 1506 1638 1662 1970 2104 2119 2143 2145", "to_the_nearest_spectators_Å": ["Si1–F(l) 3.21", "Si8–F(l) 3.30", "Si5–F(l) 3.45"], "structure_Å": "Si1 0.00 0.00 1.96; H2 -0.87 -1.23 1.72; H3 -0.96 1.00 2.54; H4 0.94 -0.39 3.05; Si5 1.60 2.33 1.60; H6 2.96 3.23 1.08; H7 2.16 1.97 2.94; Si8 -0.12 3.93 1.60; H9 -0.46 4.55 2.91; H10 -1.61 3.05 1.48; H11 0.66 5.37 1.02; Si(s) -0.43 -0.87 -0.75; Ni(s) 1.05 0.76 0.04; Si(s) 0.61 2.93 -1.09; Ni(s) 2.82 2.60 -0.38; Ni(s) 0.16 5.12 -0.44; Ni(s) -1.58 3.30 -0.06; F(l) 1.67 -2.72 2.33; F(l) -2.55 5.92 2.61; F(l) 4.34 0.52 2.65"}, "doubts": ["Some of these results are doubtful; see the notes after them."], "notes_on_the_results": {"doubts": ["On PET-MAD 11 of 56 starts of Si3H8* broke up, so it may split where it reaches the slab, as most of those starts put it in a ready hole in the layer. Its state is only the lowest that stayed whole.", "On PET-MAD 71 of 112 starts of Si3H8* on the clean face broke up, so it may split as it lands. Its state is only the lowest that stayed whole."]}, "run_times": ["a search for a fragment's layers with the learned potential PET-MAD (120 atoms): 4,139 s on 16 vCPUs (AMD EPYC).", "anneals by molecular dynamics, and relaxations with a learned potential, and not DFT (84 atoms): 119 s on one shared H100.", "relaxations with a learned potential, and not DFT, 2 runs (84 to 95 atoms): 1 to 2 s each on one shared H100.", "rev-vdW-DF2 relaxation of a slab in our DFT code, 10 runs (84 to 95 atoms): 55 to 248 s each on 16 vCPUs (AMD EPYC, Intel Xeon).", "rev-vdW-DF2 single point on a slab in our DFT code, with a search for lower electronic states, 8 runs (84 to 95 atoms): 36 to 655 s each on 16 vCPUs (AMD EPYC, Intel Xeon).", "a search for a fragment's poses with the learned potential PET-MAD (83 atoms): 1,081 s on 16 vCPUs (AMD EPYC).", "a search for a fragment's poses among spectators with the learned potential PET-MAD (95 atoms): 1,019 s on 16 vCPUs (AMD EPYC).", "r²SCAN+rVV10 single point on a slab in our DFT code, with a search for lower electronic states, 4 runs (84 to 95 atoms): 157 to 312 s each on 16 vCPUs (AMD EPYC, Intel Xeon).", "optB88-vdW single point on a slab in our DFT code, with a search for lower electronic states, 4 runs (84 to 95 atoms): 66 to 151 s each on 16 vCPUs (AMD EPYC, Intel Xeon).", "RPBE single point on a slab in our DFT code, with a search for lower electronic states, 4 runs (84 to 95 atoms): 37 to 107 s each on 16 vCPUs (AMD EPYC, Intel Xeon).", "rev-vdW-DF2 force constants of an adsorbate by finite differences in our DFT code, 2 runs (95 atoms): 438 to 443 s each on 16 vCPUs (AMD EPYC).", "rev-vdW-DF2 relaxation with a molecule's height held in our DFT code, with the learned potential PET-MAD choosing the steps, 2 runs (95 atoms): 194 to 197 s each on 16 vCPUs (AMD EPYC)."]}